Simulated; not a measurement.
{"formula": "Sr2ZnSn2OS6", "space_group": "P-42_1m", "property": "relaxed structure and ground state", "method": {"name": "vdW-DF3-opt2", "program": "VASP 6.6.1", "in_general": "The crystal is relaxed with density functional theory in VASP, a plane-wave PAW code, using vdW-DF3-opt2, a nonlocal van der Waals functional, with spin. DFT starts from a learned potential's guess (PET-MAD or PET-OMat) where that lies near the starting structure, and from the starting structure too where the guess goes far. A few collinear magnetic orders are tried wherever a moment survives, and the relaxation keeps the starting symmetry unless such an order lowers it. All this is at 0 K, for perfectly ordered crystals, without zero-point energy, spin–orbit coupling or a Hubbard U. VASP gives the energies, forces and stresses, and our own optimiser moves the atoms and the cell, with the stress corrected for the finite cutoff."}, "values": {"volume_Å3_per_atom": 24.53, "density_g_per_cm3": 3.87, "formation_energy_eV_per_atom": -1.298, "band_gap_eV": 1.8, "least_direct_gap_eV": 1.82, "magnetic_order": "none"}, "structure": {"cell": {"a": 9.656, "c": 6.313}, "sites": [["Sr", "4e", 0.1555, 0.6555, 0.4902], ["Zn", "2a", 0, 0, 0], ["Sn", "4e", 0.3656, 0.8656, 0.9291], ["O", "2c", 0, 0.5, 0.2179], ["S", "4e", 0.3654, 0.8654, 0.3011], ["S", "8f", 0.0635, 0.1612, 0.2563]], "relaxed_in": "vdW-DF3-opt2", "starting_structure": "a measured one from the Crystallography Open Database", "before_relaxation": {"space_group": "P-42_1m", "cell": {"a": 9.664, "c": 6.33}, "sites": [["Sr", "4e", 0.1571, 0.6571, 0.4916], ["Zn", "2a", 0, 0, 0], ["Sn", "4e", 0.3664, 0.8664, 0.9294], ["O", "2c", 0, 0.5, 0.2106], ["S", "4e", 0.366, 0.866, 0.296], ["S", "8f", 0.0637, 0.1642, 0.2521]]}}, "measured": ["The calculation began from the structure of COD 1566786 (Cheng et al., Chemical Science, 2022, doi:10.1039/D2SC00099G)."], "notes_on_the_results": {"notes": ["Relaxed Sr₂ZnSn₂OS₆: space group P-42_1m, 24 atoms in the primitive cell, 24.53 Å³ per atom, 3.87 g/cm³", "Neighbours: Sr has 1 O at 2.73 Å and 7 S at 3.10 to 3.15 Å. Zn has 4 S at 2.33 Å [ZnS₄ tetrahedron, angles 92 to 119°]. Sn has 1 O at 2.06 Å and 3 S (1 at 2.35 and 2 at 2.39 Å) [SnOS₃ tetrahedron, angles 97 to 119°]. O has 2 Sn at 2.06 Å (126° apart) and 2 Sr at 2.73 Å. S1 has 1 Sn at 2.35 Å and 3 Sr (2 at 3.10 and 1 at 3.11 Å). S2 has 1 Zn at 2.33 Å, 1 Sn at 2.39 Å (Zn–S–Sn 107°) and 2 Sr at 3.13 and 3.15 Å. The shortest Sn–Sn distance is 3.67 Å, Zn–Sn 3.79 Å and Sr–Sn 3.86 Å.", "Formation energy: −1.298 eV per atom, from fcc Sr (space group Fm-3m), hcp Zn (space group P6_3/mmc), white Sn (space group I4_1/amd; vdW-DF3-opt2 puts this form 13 meV per atom lower than grey Sn), O₂ molecules and orthorhombic S₈ (space group Fddd).", "Magnetism: no moments survive from a start with parallel spins.", "Band gap (vdW-DF3-opt2): 1.80 eV, indirect, from M to Γ. The least direct gap is 1.82 eV, at Γ."]}, "run_times": {"this_calculation": ["The learned potential PET-MAD, first guess at the structure, which DFT may not use (24 atoms): 14 s on 4 vCPUs (AMD EPYC).", "VASP, vdW-DF3-opt2 single point, 2 runs (24 atoms): 2.0 min (8 k-points, spin-polarised, light settings) and 3.2 min (45 k-points) on 32 vCPUs (AMD EPYC).", "The learned potential PET-OMat, finite-difference Hessian to precondition DFT's relaxation (24 atoms): 10 s on 4 vCPUs (AMD EPYC).", "VASP, vdW-DF3-opt2 relaxation (24 atoms, 8 k-points, 3 steps): 4.3 min on 32 vCPUs (AMD EPYC).", "VASP, vdW-DF3-opt2 single point with band energies (24 atoms, 16 k-points, bands at 50 k-points): 31 min on 32 vCPUs (Intel Xeon).", "Together these used 22 vCPU-hours."]}}